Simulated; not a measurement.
{"formula": "C17H17N3O3", "space_group": "P-1", "property": "electric field gradients and quadrupole couplings", "method": {"name": "r²SCAN+rVV10", "program": "dft", "known_error": "In our tests on 74 crystals, 83 quadrupole couplings of various elements lay typically 10% from the measured ones, and within 25% four times in five, though small ones can be far off."}, "notes": ["The gradients are for atoms at rest. Vzz is the tensor's principal value of largest size. A coupling is the size of eQVzz/h, for the isotope's tabulated quadrupole moment Q (Stone, IAEA, INDC(NDS)-0833, 2021). A site's number counts its element's sites in the structure's order.", "Our tests had no ²H, and no ¹⁴N in a molecule. Where water or a CH₃, NH₃ or NH₄ group turns, a measured coupling is an average, and can be far smaller.", "The remaining notes are on the crystal's structure and ground state.", "In a crystal of molecules, the gap in r²SCAN+rVV10 was typically 35 to 45% narrower than by G₀W₀ in our tests."], "caution": "Some of these results are doubtful; see the notes after them.", "values": {"sites": {"C1": {"Vzz_1e21_V_per_m2": 1.92, "asymmetry": 0.34}, "C2": {"Vzz_1e21_V_per_m2": -3.58, "asymmetry": 0.28}, "C3": {"Vzz_1e21_V_per_m2": 2.56, "asymmetry": 0.45}, "C4": {"Vzz_1e21_V_per_m2": 4.65, "asymmetry": 0.16}, "C5": {"Vzz_1e21_V_per_m2": 3.29, "asymmetry": 0.53}, "C6": {"Vzz_1e21_V_per_m2": 1.33, "asymmetry": 0.89}, "C7": {"Vzz_1e21_V_per_m2": -3.39, "asymmetry": 0.19}, "C8": {"Vzz_1e21_V_per_m2": 4.82, "asymmetry": 0.08}, "C9": {"Vzz_1e21_V_per_m2": 3.11, "asymmetry": 0.6}, "C10": {"Vzz_1e21_V_per_m2": -1.4, "asymmetry": 0.86}, "C11": {"Vzz_1e21_V_per_m2": 2.95, "asymmetry": 0.51}, "C12": {"Vzz_1e21_V_per_m2": -2.77, "asymmetry": 0.28}, "C13": {"Vzz_1e21_V_per_m2": 0.73, "asymmetry": 0.21}, "C14": {"Vzz_1e21_V_per_m2": 3.3, "asymmetry": 0.22}, "C15": {"Vzz_1e21_V_per_m2": 2.44, "asymmetry": 0.36}, "C16": {"Vzz_1e21_V_per_m2": 2.76, "asymmetry": 0.13}, "C17": {"Vzz_1e21_V_per_m2": 3.51, "asymmetry": 0.06}, "H1": {"Vzz_1e21_V_per_m2": 2.67, "asymmetry": 0.08, "isotope": "2H", "quadrupole_coupling_size_MHz": 0.184, "highest_NQR_line_MHz": 0.142}, "H2": {"Vzz_1e21_V_per_m2": 2.68, "asymmetry": 0.04, "isotope": "2H", "quadrupole_coupling_size_MHz": 0.185, "highest_NQR_line_MHz": 0.141}, "H3": {"Vzz_1e21_V_per_m2": 2.75, "asymmetry": 0.06, "isotope": "2H", "quadrupole_coupling_size_MHz": 0.19, "highest_NQR_line_MHz": 0.145}, "H4": {"Vzz_1e21_V_per_m2": 2.92, "asymmetry": 0.08, "isotope": "2H", "quadrupole_coupling_size_MHz": 0.202, "highest_NQR_line_MHz": 0.155}, "H5": {"Vzz_1e21_V_per_m2": 2.64, "asymmetry": 0.04, "isotope": "2H", "quadrupole_coupling_size_MHz": 0.182, "highest_NQR_line_MHz": 0.139}, "H6": {"Vzz_1e21_V_per_m2": 2.66, "asymmetry": 0.08, "isotope": "2H", "quadrupole_coupling_size_MHz": 0.184, "highest_NQR_line_MHz": 0.142}, "H7": {"Vzz_1e21_V_per_m2": 2.78, "asymmetry": 0.24, "isotope": "2H", "quadrupole_coupling_size_MHz": 0.192, "highest_NQR_line_MHz": 0.156}, "H8": {"Vzz_1e21_V_per_m2": 2.56, "asymmetry": 0.07, "isotope": "2H", "quadrupole_coupling_size_MHz": 0.177, "highest_NQR_line_MHz": 0.136}, "H9": {"Vzz_1e21_V_per_m2": 2.79, "asymmetry": 0.03, "isotope": "2H", "quadrupole_coupling_size_MHz": 0.193, "highest_NQR_line_MHz": 0.146}, "H10": {"Vzz_1e21_V_per_m2": 2.59, "asymmetry": 0.07, "isotope": "2H", "quadrupole_coupling_size_MHz": 0.179, "highest_NQR_line_MHz": 0.137}, "H11": {"Vzz_1e21_V_per_m2": 2.79, "asymmetry": 0.03, "isotope": "2H", "quadrupole_coupling_size_MHz": 0.193, "highest_NQR_line_MHz": 0.146}, "H12": {"Vzz_1e21_V_per_m2": 2.86, "asymmetry": 0.04, "isotope": "2H", "quadrupole_coupling_size_MHz": 0.197, "highest_NQR_line_MHz": 0.15}, "H13": {"Vzz_1e21_V_per_m2": 2.74, "asymmetry": 0.07, "isotope": "2H", "quadrupole_coupling_size_MHz": 0.189, "highest_NQR_line_MHz": 0.145}, "H14": {"Vzz_1e21_V_per_m2": 2.96, "asymmetry": 0.07, "isotope": "2H", "quadrupole_coupling_size_MHz": 0.204, "highest_NQR_line_MHz": 0.157}, "H15": {"Vzz_1e21_V_per_m2": 2.85, "asymmetry": 0.03, "isotope": "2H", "quadrupole_coupling_size_MHz": 0.197, "highest_NQR_line_MHz": 0.149}, "H16": {"Vzz_1e21_V_per_m2": 2.75, "asymmetry": 0.06, "isotope": "2H", "quadrupole_coupling_size_MHz": 0.19, "highest_NQR_line_MHz": 0.145}, "H17": {"Vzz_1e21_V_per_m2": 2.91, "asymmetry": 0.06, "isotope": "2H", "quadrupole_coupling_size_MHz": 0.201, "highest_NQR_line_MHz": 0.154}, "O1": {"Vzz_1e21_V_per_m2": 16.6, "asymmetry": 0.57, "isotope": "17O", "quadrupole_coupling_size_MHz": 10.3, "highest_NQR_line_MHz": 2.92}, "O2": {"Vzz_1e21_V_per_m2": 16.3, "asymmetry": 0.71, "isotope": "17O", "quadrupole_coupling_size_MHz": 10.1, "highest_NQR_line_MHz": 2.81}, "O3": {"Vzz_1e21_V_per_m2": -15.3, "asymmetry": 0.17, "isotope": "17O", "quadrupole_coupling_size_MHz": 9.5, "highest_NQR_line_MHz": 2.83}, "N1": {"Vzz_1e21_V_per_m2": -6.1, "asymmetry": 0.63, "Vzz_axis": "at 46° to its shortest bond (to C)", "isotope": "14N", "quadrupole_coupling_size_MHz": 3.02, "highest_NQR_line_MHz": 2.74}, "N2": {"Vzz_1e21_V_per_m2": -6.01, "asymmetry": 0.62, "Vzz_axis": "at 86° to the line to its nearest atom, an H", "isotope": "14N", "quadrupole_coupling_size_MHz": 2.97, "highest_NQR_line_MHz": 2.69}, "N3": {"Vzz_1e21_V_per_m2": -8.86, "asymmetry": 0.17, "Vzz_axis": "at 58° to its shortest bond (to C)", "isotope": "14N", "quadrupole_coupling_size_MHz": 4.38, "highest_NQR_line_MHz": 3.47}}}, "structure": {"cell": {"a": 7.619, "b": 8.573, "c": 10.792, "alpha": 87.69, "beta": 85.12, "gamma": 88.98}, "sites": [["C", "2i", 0.005, 0.204, 0.43], ["C", "2i", 0.0335, 0.7393, 0.4512], ["C", "2i", 0.0508, 0.2865, 0.1017], ["C", "2i", 0.0943, 0.3437, 0.9656], ["C", "2i", 0.1132, 0.8966, 0.6147], ["C", "2i", 0.1914, 0.7864, 0.3844], ["C", "2i", 0.196, 0.0994, -0.002], ["C", "2i", 0.2459, 0.3817, 0.5503], ["C", "2i", 0.2416, 0.7282, 0.2578], ["C", "2i", 0.2933, 0.9589, 0.9598], ["C", "2i", 0.3002, 0.8867, 0.4397], ["C", "2i", 0.3255, 0.8332, 0.0442], ["C", "2i", 0.3375, 0.4696, 0.6437], ["C", "2i", 0.361, 0.9508, 0.8357], ["C", "2i", 0.4247, 0.7046, 1.0013], ["C", "2i", 0.4567, 0.8219, 0.7939], ["C", "2i", 0.4891, 0.6992, 0.8773], ["H", "2i", 0.0202, 0.6237, 0.0843], ["H", "2i", 0.091, 0.72, 0.8725], ["H", "2i", 0.0825, 0.9432, 0.7063], ["H", "2i", 0.1251, 0.2336, 0.374], ["H", "2i", 0.1071, 0.3612, 0.1673], ["H", "2i", 0.1893, 0.4385, 0.956], ["H", "2i", 0.2146, 0.9541, 0.1901], ["H", "2i", 0.2367, 0.4492, 0.4627], ["H", "2i", 0.2702, 0.5807, 0.6625], ["H", "2i", 0.311, 0.2692, 0.531], ["H", "2i", 0.3394, 0.4006, 0.7309], ["H", "2i", 0.3364, 0.0475, 0.7716], ["H", "2i", 0.4238, 0.9236, 0.3902], ["H", "2i", 0.4532, 0.6112, 0.0668], ["H", "2i", 0.4736, 0.4925, 0.6094], ["H", "2i", 0.4322, 0.4, 0.1548], ["H", "2i", 0.5053, 0.8177, 0.6969], ["O", "2i", 0.0705, 0.3522, 0.6068], ["O", "2i", 0.1777, 0.2096, 0.9064], ["O", "2i", 0.2606, 0.5884, 0.2387], ["N", "2i", 0.1301, 0.1296, 0.108], ["N", "2i", 0.2651, 0.8455, 0.169], ["N", "2i", 0.2644, 0.9422, 0.5531]], "relaxed_in": "r²SCAN+rVV10", "starting_structure": "a measured one from the Crystallography Open Database"}, "ground_state": {"method": "r²SCAN+rVV10", "program": "dft", "energy_above_hull_meV_per_atom": 210, "magnetic_order": "none"}, "notes_on_the_results": {"notes": ["By Löwdin's projections, N1's p orbital along the axis of Vzz holds 1.53 electrons, and the two across it 1.21 each on average; N2's p orbital along the axis of Vzz holds 1.56 electrons, and the two across it 1.25 each on average; N3's p orbital along the axis of Vzz holds 1.61 electrons, and the two across it 1.16 each on average. These counts move charge from anions to cations, so they compare only between sites with like neighbours, and to about 0.03 electron. In our tests such counts followed large changes of a gradient, but not always those of about 10%.", "Where the asymmetry is near 1, Vzz's sign and axis say little."]}, "run_times": {"this_property": ["r²SCAN+rVV10 single point with electric field gradients (80 atoms, 60 k-points): 32 s on 16 vCPUs (Intel Xeon).", "r²SCAN+rVV10 single point (80 atoms, 60 k-points): 98 s on 16 vCPUs (Intel Xeon).", "Together these used 35 vCPU-minutes."]}}